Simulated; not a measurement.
{"formula": "InCl", "space_group": "P2_13", "property": "the gap and the moments in a hybrid functional", "method": {"name": "a hybrid functional, starting from the crystal as relaxed in r²SCAN+rVV10", "program": "dft", "settings": {"hybrid": "r2SCANh"}, "run_in": "r²SCANh", "as_run": ["The DFT code calculated the crystal as relaxed in r²SCAN+rVV10, with no atom moved, in r²SCANh, which has 10% exact exchange at every range, with the rest of exchange and correlation from r²SCAN."], "in_general": "Bands and any moments are made self-consistent in the hybrid from the ground state's magnetic order, with atoms held and without spin–orbit coupling. The less a crystal screens, the more exact exchange it needs. In our tests against 125 nonmagnetic solids' measured gaps, HSE06 was mostly nearer where PBE0 gave under 5 eV, which averaged 0.5 too wide. PBE0 was nearer above. Beyond 6.5 eV both fell short. The DFT code gives the levels and the moments, and our own scripts find the band edges among them."}, "notes": ["The DFT code calculated the crystal as relaxed in r²SCAN+rVV10, with no atom moved, in r²SCANh, which has 10% exact exchange at every range, with the rest of exchange and correlation from r²SCAN."], "structure": {"cell": {"a": 12.148}, "sites": [["In", "4a", 0.0337, 0.0337, 0.0337], ["In", "4a", 0.4642, 0.4642, 0.4642], ["In", "12b", 0.0318, 0.7488, 0.7832], ["In", "12b", 0.0287, 0.7517, 0.285], ["Cl", "4a", 0.2068, 0.2068, 0.2068], ["Cl", "4a", 0.8025, 0.8025, 0.8025], ["Cl", "12b", -0.0055, 0.3041, 0.9433], ["Cl", "12b", 0.0156, 0.3054, 0.4393]], "relaxed_in": "r²SCAN+rVV10", "starting_structure": "a measured one from the Crystallography Open Database"}, "values": {"band_gap_by_r²SCANh_in_eV": 2.73}, "notes_on_the_results": {"notes": ["Band gap (r²SCANh): 2.73 eV, indirect, from a point near k = (0.25, 0.19, 0) to a point near k = (0.28, 0, 0.06). At their nearest, the two edges' k-points lie 0.11 Å⁻¹ apart. The least direct gap is 2.74 eV, at a point near k = (0.25, 0, 0.19). r²SCAN+rVV10's own gap is 2.24 eV, and its least direct gap is 2.25 eV. Here k is in the reciprocal axes of the conventional cell."]}, "run_times": {"this_calculation": ["r²SCANh single point with band energies (64 atoms, 4 k-points, bands at 3 k-points): 2.0 min on 32 vCPUs (AMD EPYC)."]}}